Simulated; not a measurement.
{"formula": "Mg2HfO4", "space_group": "Fd-3m", "property": "electric field gradients and quadrupole couplings", "method": {"name": "r²SCAN", "program": "dft", "known_error": "In our tests on 74 crystals, 83 quadrupole couplings of various elements lay typically 10% from the measured ones, and within 25% four times in five, though small ones can be far off."}, "notes": ["The gradients are for atoms at rest. Vzz is the tensor's principal value of largest size. A coupling is the size of eQVzz/h, for the isotope's tabulated quadrupole moment Q (Stone, IAEA, INDC(NDS)-0833, 2021).", "Spin–orbit coupling is left out, which can move the gradients at and beside Hf. In our tests it moved some heavy elements' by next to nothing, and Bi's in Bi₂Se₃ by over half.", "The remaining notes are on the crystal's structure and ground state.", "The gap in r²SCAN is typically 20 to 30% too narrow, by our tests."], "structure": {"origin_choice": 2, "cell": {"a": 8.603}, "sites": [["Mg", "16c", 0, 0, 0], ["Hf", "8b", 0.375, 0.375, 0.375], ["O", "32e", 0.2433, 0.2433, 0.2433]], "relaxed_in": "r²SCAN", "starting_structure": "a calculated one from the Open Quantum Materials Database"}, "values": {"sites": {"Mg": {"Vzz_1e21_V_per_m2": -0.21, "asymmetry": 0.0, "Vzz_axis": "along ⟨111⟩", "isotope": "25Mg", "quadrupole_coupling_size_MHz": 0.993, "highest_NQR_line_MHz": 0.298}, "Hf": {"Vzz_1e21_V_per_m2": 0.0}, "O": {"Vzz_1e21_V_per_m2": 0.53, "asymmetry": 0.0, "isotope": "17O", "quadrupole_coupling_size_MHz": 0.327, "highest_NQR_line_MHz": 0.098}}}, "ground_state": {"method": "r²SCAN", "program": "dft", "energy_above_hull_meV_per_atom": 78, "magnetic_order": "none"}, "notes_on_the_results": {"notes": ["Among the atoms of Mg, Vzz lies along 4 different directions."]}, "run_times": {"this_property": ["r²SCAN single point with electric field gradients (14 atoms, 6×6×6 k-mesh): 6 s on 4 vCPUs (AMD EPYC)."]}}